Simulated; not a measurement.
{"formula": "Fe6SnSi", "space_group": "P4/mmm", "property": "magnetic moments under pressure", "method": {"name": "r²SCAN, from cells of slightly less and more volume with the shape and atoms relaxed, at 0 K", "program": "dft", "known_error": "In our tests of r²SCAN on three strongly magnetic metals, the net moment's fall with pressure was within 12% of the measured one in two of them, but three times too small in YFe₂, and in 29 crystals whose d ln m/d ln V was 1 or more, another meta-GGA found no magnetic order in half, and typically differed by a factor of two in the rest."}, "notes": ["The values leave out spin–orbit coupling.", "The remaining notes are on the crystal's structure and ground state.", "r²SCAN puts the magnetic metals Cr, Fe and Co too low in energy beside many of their compounds, so one that has been made can seem unstable, most of all where that element is among its competing phases. r²SCAN puts grey tin, the reference for Sn, about 0.1 eV per atom too far below white tin, the metal (against the real difference in Mehl et al., arXiv:2010.07168). So a metal's formation energy can be about 0.1 eV too high for each Sn atom, as our fit to measured intermetallics also finds, with a wide scatter. That changes its energy above the hull only where elemental Sn is a competing phase.", "r²SCAN can give a metal moments that are too large, or that the real one lacks, and can choose the wrong order."], "caution": "Some of these results are doubtful; see the notes after them.", "values": {"log_moment_slope_with_log_volume": 0.75, "hydrostatic_bulk_modulus_GPa": 157}, "structure": {"cell": {"a": 3.873, "c": 6.744}, "sites": [["Fe", "1a", 0, 0, 0], ["Fe", "1d", 0.5, 0.5, 0.5], ["Fe", "4i", 0, 0.5, 0.229], ["Sn", "1b", 0, 0, 0.5], ["Si", "1c", 0.5, 0.5, 0]], "relaxed_in": "r²SCAN", "starting_structure": "a calculated one from the Open Quantum Materials Database"}, "ground_state": {"method": "r²SCAN", "program": "dft", "energy_above_hull_meV_per_atom": 95, "magnetic_order": "ferromagnetic"}, "notes_on_the_results": {"notes": ["With 2% less and more volume (steps of 0.02 in ln V), and the shape and atoms relaxed, in the same magnetic order, the pressure changes by +3.22 and −3.06 GPa, which is a bulk modulus of 157 GPa. Each 1% of volume changes a by 0.14% and c by 0.71%.", "The integral of the spin density's size, which is 2.11 μB per atom, changes by −1.59% when squeezed and by +1.39% when stretched, so d ln m/d ln V is 0.75. The net moment changes by −0.207 and +0.164 μB per formula unit.", "Its elastic constants didn't settle whether the structure is mechanically stable, and these results are for it with its symmetry kept."]}, "run_times": {"this_property": ["r²SCAN relaxation in a fixed cell, 7 runs (8 atoms, 810 k-points, spin-polarised): from 13 s (1 step) to 18 s (3 steps) on 16 vCPUs (AMD EPYC), summing to 1.7 min."]}}